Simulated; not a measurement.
{"formula": "C20H10La2O18", "space_group": "P-1", "property": "electric field gradients and quadrupole couplings", "method": {"name": "r²SCAN+rVV10", "program": "dft", "known_error": "In our tests on 74 crystals, 83 quadrupole couplings of various elements lay typically 10% from the measured ones, and within 25% four times in five, though small ones can be far off."}, "notes": ["The gradients are for atoms at rest. Vzz is the tensor's principal value of largest size. A coupling is the size of eQVzz/h, for the isotope's tabulated quadrupole moment Q (Stone, IAEA, INDC(NDS)-0833, 2021). A site's number counts its element's sites in the structure's order.", "Our tests had no ²H. Where water or a CH₃, NH₃ or NH₄ group turns, a measured coupling is an average, and can be far smaller.", "The remaining notes are on the crystal's structure and ground state.", "The gap in r²SCAN+rVV10 is typically 20 to 30% too narrow, by our tests."], "caution": "Some of these results are doubtful; see the notes after them.", "structure": {"cell": {"a": 6.408, "b": 9.372, "c": 9.532, "alpha": 88.87, "beta": 75.1, "gamma": 76.92}, "sites": [["La", "2i", 0.1446, 0.0592, 0.2793], ["H", "2i", -0.0185, 0.5709, 0.7436], ["H", "2i", 0.2882, 0.0007, 0.7836], ["H", "2i", 0.198, 0.5651, 0.3783], ["H", "2i", 0.2785, 0.0719, 0.6365], ["H", "2i", 0.3127, 0.338, 0.9013], ["C", "2i", 0.1672, 0.6191, 0.8518], ["C", "2i", 0.293, 0.2804, 0.4228], ["C", "2i", 0.3306, 0.5369, 0.4322], ["C", "2i", 0.3379, 0.5593, 0.9295], ["C", "2i", 0.3433, 0.7946, 0.4148], ["C", "2i", 0.391, 0.8188, 0.9724], ["C", "2i", 0.3942, 0.4082, 0.9465], ["C", "2i", 0.4005, 0.3916, 0.4657], ["C", "2i", 0.4278, 0.6456, 0.4651], ["C", "2i", 0.444, 0.6535, 0.9833], ["O", "2i", 0.0853, 0.5206, 0.8014], ["O", "2i", 0.1086, 0.7516, 0.8356], ["O", "2i", 0.1463, 0.3215, 0.3534], ["O", "2i", 0.1477, 0.8648, 0.4789], ["O", "2i", 0.1902, 0.0331, 0.7209], ["O", "2i", 0.2332, 0.8915, 0.068], ["O", "2i", 0.3504, 0.1482, 0.4524], ["O", "2i", 0.4546, 0.8394, 0.3024], ["O", "2i", 0.4853, 0.1272, 0.1291]], "relaxed_in": "r²SCAN+rVV10", "starting_structure": "a measured one from the Crystallography Open Database"}, "values": {"sites": {"La": {"Vzz_1e21_V_per_m2": 7.74, "asymmetry": 0.31, "Vzz_axis": "towards a neighbouring O", "isotope": "139La", "quadrupole_coupling_size_MHz": 38.6, "highest_NQR_line_MHz": 8.18}, "H1": {"Vzz_1e21_V_per_m2": 2.59, "asymmetry": 0.15, "isotope": "2H", "quadrupole_coupling_size_MHz": 0.179, "highest_NQR_line_MHz": 0.141}, "H2": {"Vzz_1e21_V_per_m2": 3.92, "asymmetry": 0.13, "isotope": "2H", "quadrupole_coupling_size_MHz": 0.271, "highest_NQR_line_MHz": 0.212}, "H3": {"Vzz_1e21_V_per_m2": 2.87, "asymmetry": 0.06, "isotope": "2H", "quadrupole_coupling_size_MHz": 0.198, "highest_NQR_line_MHz": 0.152}, "H4": {"Vzz_1e21_V_per_m2": 3.75, "asymmetry": 0.13, "isotope": "2H", "quadrupole_coupling_size_MHz": 0.259, "highest_NQR_line_MHz": 0.203}, "H5": {"Vzz_1e21_V_per_m2": 2.78, "asymmetry": 0.07, "isotope": "2H", "quadrupole_coupling_size_MHz": 0.192, "highest_NQR_line_MHz": 0.148}, "C1": {"Vzz_1e21_V_per_m2": 3.72, "asymmetry": 0.8}, "C2": {"Vzz_1e21_V_per_m2": 3.65, "asymmetry": 0.37}, "C3": {"Vzz_1e21_V_per_m2": 3.11, "asymmetry": 0.06}, "C4": {"Vzz_1e21_V_per_m2": 2.03, "asymmetry": 0.67}, "C5": {"Vzz_1e21_V_per_m2": 3.86, "asymmetry": 0.35}, "C6": {"Vzz_1e21_V_per_m2": 3.79, "asymmetry": 0.22}, "C7": {"Vzz_1e21_V_per_m2": 3.23, "asymmetry": 0.23}, "C8": {"Vzz_1e21_V_per_m2": 2.4, "asymmetry": 0.37}, "C9": {"Vzz_1e21_V_per_m2": 2.71, "asymmetry": 0.27}, "C10": {"Vzz_1e21_V_per_m2": 2.89, "asymmetry": 0.25}, "O1": {"Vzz_1e21_V_per_m2": 12.7, "asymmetry": 0.17, "isotope": "17O", "quadrupole_coupling_size_MHz": 7.84, "highest_NQR_line_MHz": 2.34}, "O2": {"Vzz_1e21_V_per_m2": -13.8, "asymmetry": 0.35, "isotope": "17O", "quadrupole_coupling_size_MHz": 8.57, "highest_NQR_line_MHz": 2.51}, "O3": {"Vzz_1e21_V_per_m2": -11.1, "asymmetry": 0.89, "isotope": "17O", "quadrupole_coupling_size_MHz": 6.9, "highest_NQR_line_MHz": 1.86}, "O4": {"Vzz_1e21_V_per_m2": -10.7, "asymmetry": 0.91, "isotope": "17O", "quadrupole_coupling_size_MHz": 6.61, "highest_NQR_line_MHz": 1.77}, "O5": {"Vzz_1e21_V_per_m2": -14.9, "asymmetry": 0.74, "isotope": "17O", "quadrupole_coupling_size_MHz": 9.21, "highest_NQR_line_MHz": 2.54}, "O6": {"Vzz_1e21_V_per_m2": -12.6, "asymmetry": 0.55, "isotope": "17O", "quadrupole_coupling_size_MHz": 7.83, "highest_NQR_line_MHz": 2.23}, "O7": {"Vzz_1e21_V_per_m2": -12.0, "asymmetry": 0.54, "isotope": "17O", "quadrupole_coupling_size_MHz": 7.45, "highest_NQR_line_MHz": 2.12}, "O8": {"Vzz_1e21_V_per_m2": -11.7, "asymmetry": 0.48, "isotope": "17O", "quadrupole_coupling_size_MHz": 7.24, "highest_NQR_line_MHz": 2.08}, "O9": {"Vzz_1e21_V_per_m2": -12.9, "asymmetry": 0.61, "isotope": "17O", "quadrupole_coupling_size_MHz": 8.02, "highest_NQR_line_MHz": 2.26}}}, "ground_state": {"method": "r²SCAN+rVV10", "program": "dft", "energy_above_hull_meV_per_atom": 135, "magnetic_order": "none"}, "notes_on_the_results": {"notes": ["Where the asymmetry is near 1, Vzz's sign and axis say little."]}, "run_times": {"this_property": ["r²SCAN+rVV10 single point with electric field gradients (50 atoms, 90 k-points): 34 s on 16 vCPUs (AMD EPYC)."]}}